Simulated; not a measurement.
{"formula": "Ca5(PO4)3F", "space_group": "P6_3/m", "property": "the elastic constants, and the bulk, shear and Young's moduli", "method": {"name": "small strains, starting from the crystal as relaxed in PBE+D3", "program": "our DFT code", "run_in": "PBE+D3", "as_run": ["Our DFT code strained the relaxed crystal, in PBE+D3."], "in_general": "The cell is strained slightly along each independent direction, its atoms are relaxed, and the elastic constants are read from the stresses, in the ground state's own method and magnetic order. The moduli are Hill's means for a dense polycrystal at 0 K. They say how a perfect crystal gives at first, and nothing of when it yields or breaks. Our DFT code, VASP or ABINIT gives the forces and stresses, and our own scripts fit the constants to them. Outside our DFT code they also relax the atoms, and they correct VASP's stress for its cutoff."}, "notes": ["Our DFT code strained the relaxed crystal, in PBE+D3."], "caution": "Some of these results are doubtful; see the notes after them.", "values": {"bulk_modulus_in_GPa": null, "shear_modulus_in_GPa": null, "Young's_modulus_in_GPa": null}, "structure": {"cell": {"a": 9.393, "c": 6.867}, "sites": [["Ca", "4f", "1/3", "2/3", 0.0007], ["Ca", "6h", 0.0042, 0.247, 0.25], ["P", "6h", 0.3984, 0.3689, 0.25], ["O", "6h", 0.159, 0.6734, 0.25], ["O", "6h", 0.5326, 0.1225, 0.25], ["O", "12i", 0.0855, 0.341, 0.5684], ["F", "2a", 0, 0, 0.25]], "relaxed_in": "PBE+D3", "starting_structure": "a measured one from the Crystallography Open Database"}, "notes_on_the_results": {"notes": ["Stiffness: a strain of about 1% moves atoms by up to 0.18 Å, too far for the stresses to be taken as linear in it, so there are no reliable elastic constants. The crystal is very soft along that motion, or unstable. Atoms of the site O3 move furthest, one of them roughly along [21−1], under the strain ε₁ = −1%, ε₄ = −1.5% (x along a and y in the plane of a and b).", "A linear fit to the stresses all the same gives, in GPa, C₁₁ = 141, C₁₂ = 45.4, C₁₃ = 64.5, C₃₃ = 183, C₄₄ = 28.3 (atoms relaxed under strains of about 1%, x along a and y in the plane of a and b). Hill's mean of those gives a bulk modulus of 89.0 GPa and a shear modulus of 38.8 GPa. These numbers may be far off, and don't count as results."]}, "run_times": {"this_calculation": ["Our DFT code, PBE+D3 relaxation in a fixed cell for the elastic constants, 4 runs (42 atoms, 45 k-points): from 12 s (5 steps) to 98 s (7 steps) on 16 vCPUs, summing to 2.7 min."]}}